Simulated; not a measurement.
{"formula": "PdRe2O8", "space_group": "P-3", "property": "band gap", "method": {"name": "HSE06, without phonons or spin–orbit coupling", "program": "dft", "known_error": "In our one test on a magnet of a 4d or 5d metal HSE06's gap was about 2 eV wider than the measured one, and in 44 magnetic insulators of 3d metals it missed by 0.7 eV on average."}, "notes": ["The least direct gap is taken within one spin.", "HSE06's band edges were sought on its k-mesh, at points where the ground state's bands lie at or near their edges, and where its own levels pointed to a narrower gap. So a place that symmetry doesn't fix is usually taken from those bands, and is only rough.", "Excitations within a partly filled d shell can absorb light far below this gap.", "Spin–orbit coupling, which is left out, may change this gap.", "Coordinates of k are in the reciprocal axes of the conventional cell.", "The remaining notes are on the crystal's structure and ground state.", "r²SCAN+rVV10 can choose the wrong magnetic order, or give one to a crystal that really has none."], "caution": "The crystal's structure or ground state is in some doubt; see the notes after the results.", "values": {"band_gap_eV": 2.8, "gap_type": "between opposite spins", "valence_top_at": "L", "conduction_bottom_at": "near k = (0.11, 0.18, 0.09)", "least_direct_gap_eV": 3.67, "least_direct_gap_at": "near k = (0.09, 0.18, 0.03)", "band_gap_with_spin_orbit_eV": null}, "structure": {"cell": {"a": 5.338, "c": 7.121}, "sites": [["Pd", "1a", 0, 0, 0], ["Re", "2d", "1/3", "2/3", 0.2608], ["O", "2d", "1/3", "2/3", 0.4998], ["O", "6g", 0.0433, 0.344, 0.1791]], "relaxed_in": "r²SCAN+rVV10", "starting_structure": "a guess, made by putting other elements into another crystal's structure, and relaxing or resizing it with learned potentials"}, "ground_state": {"method": "r²SCAN+rVV10", "program": "dft", "energy_above_hull_meV_per_atom": 19, "band_gap_eV": 1.45, "band_gap_with_spin_orbit_eV": 1.43, "magnetic_order": "ferromagnetic", "kind_of_order_is_decided_in_this_method": false}, "notes_on_the_results": {"notes": ["The valence top is in the majority spin, and the conduction bottom in the other.", "HSE06 with spin–orbit coupling isn't set up here for magnets. The change that the coupling makes in r²SCAN+rVV10 would leave a gap of 2.77 eV, but what it does to this partly filled shell there needn't hold in HSE06.", "The remaining notes are on the crystal's structure and ground state.", "The magnetic order is undecided, since the lowest states are too close to rank with confidence.", "The gap depends on the order: in r²SCAN+rVV10 and on the same k-points, another state, with opposed spins and no net moment, has a gap that is 0.06 eV wider."]}, "run_times": {"this_property": ["HSE06 single point with band energies (11 atoms, 48 k-points, bands at 4 k-points, spin-polarised): 50 s on 16 vCPUs (Intel Xeon)."]}}